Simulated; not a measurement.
{"formula": "V3CrMn4", "space_group": "P4/mmm", "property": "magnetic ordering temperature, exchange couplings and magnons", "method": {"name": "r²SCAN linear response, with a classical Monte Carlo", "program": "The DFT code and UppASD 6.0.2"}, "notes": ["The spins are turned slightly, with all the electrons free to relax, and the energy is mapped on E = −Σ J e·e over pairs of unit vectors, so a positive J favours parallel spins.", "The Curie–Weiss temperature is much rougher than an ordering temperature, and can have the wrong sign where couplings compete.", "A coupling's neighbours are the number of such pairs that an atom of its first site has, on average.", "An element's sites are numbered as they come in the structure.", "The remaining notes are on the crystal's structure and ground state.", "r²SCAN can give a metal moments that are too large, or that the real one lacks, and can choose the wrong order.", "r²SCAN's large moments on V or Mn made several metals' volumes over 5% too large in our tests."], "caution": "Some of these results are doubtful; see the notes after them.", "values": {"curie_temperature_K": 2880, "mean_field_temperature_K": 3780, "curie_weiss_temperature_K": -6210, "model_keeps_the_order": true, "magnon_bandwidth_meV": 890, "spin_wave_stiffness_meV_Å2": 15800, "exchange_stiffness_pJ_per_m": 69, "mean_spins_with_what_they_induce_μB": {"V1": 2.5, "V2": 2.49, "Cr": 3.2, "Mn1": 2.77, "Mn2": 3.17}, "chief_couplings": [{"pair": "V2–Mn2", "distance_Å": 2.58, "neighbours": 4, "spins": "opposed", "J_meV": -149.4}, {"pair": "V1–Mn1", "distance_Å": 2.6, "neighbours": 8, "spins": "opposed", "J_meV": -156.3}, {"pair": "V2–Mn1", "distance_Å": 2.61, "neighbours": 4, "spins": "opposed", "J_meV": -149.7}, {"pair": "Cr–Mn2", "distance_Å": 2.63, "neighbours": 8, "spins": "opposed", "J_meV": -111.2}, {"pair": "Mn1–Mn2", "distance_Å": 2.98, "neighbours": 1, "spins": "parallel", "J_meV": -25.2}, {"pair": "Mn1–Mn1", "distance_Å": 3.0, "neighbours": 5, "spins": "parallel", "J_meV": -28.2}, {"pair": "V1–V1", "distance_Å": 3.0, "neighbours": 4, "spins": "parallel", "J_meV": -79.4}, {"pair": "V2–V2", "distance_Å": 3.0, "neighbours": 4, "spins": "parallel", "J_meV": -62.2}, {"pair": "V1–V2", "distance_Å": 3.01, "neighbours": 2, "spins": "parallel", "J_meV": -55.9}]}, "structure": {"cell": {"a": 3.001, "c": 12.053}, "sites": [["V", "1a", 0, 0, 0], ["V", "2g", 0, 0, 0.2496], ["Cr", "1b", 0, 0, 0.5], ["Mn", "2h", 0.5, 0.5, 0.1239], ["Mn", "2h", 0.5, 0.5, 0.3713]], "relaxed_in": "r²SCAN", "starting_structure": "a calculated one from the Alexandria database"}, "ground_state": {"method": "r²SCAN", "program": "dft", "energy_above_hull_meV_per_atom": 0, "magnetic_order": "ferrimagnetic"}, "notes_on_the_results": {"notes": ["Its ordering temperature is far above any that has been measured, so it is probably much too high.", "In this calculation it is a metal.", "All of one atom's couplings add up to: V1 +983, V2 +1030, Cr +1030, Mn1 +1010, Mn2 +844 meV. In such a sum each counts as positive where it favours this order. The model fades them out between 12 and 24 Å, and each sum is of the faded ones, though the chief couplings are given whole. In the model, parallel spins lie 1310 meV per spin above this order, with the structure held.", "In the model this order is stable against every small turn, so no spiral, canting or other order lies lower.", "Couplings that oppose this order cancel 33% of those that favour it. The Monte Carlo's figure is sensitive to errors in that share. In a ferrimagnet the Curie–Weiss temperature describes only the susceptibility far above the transition, and says little about the transition itself.", "The magnons are from linear spin-wave theory without anisotropy. The higher magnons would be broadened by the electrons' spin flips.", "The response is on a k-mesh of 784 points, with a smearing of 0.1 eV.", "A metal's distant couplings converge slowly. In our test on 142 metals of up to 16 atoms, by the force theorem, a k-mesh 1.5 times as fine, with the couplings faded out by 36 Å, changed the mean-field temperature by a median 1%. It changed those stiffnesses and magnon speeds that we would give as values by a median 3%, and one in ten by over 14%, and it reversed the order's stability against small turns in 9 of the metals."]}, "run_times": {"this_property": ["r²SCAN single point (8 atoms, 243 k-points, spin-polarised, light settings): 9 s on 4 vCPUs (Intel Xeon).", "r²SCAN single point with exchange couplings (8 atoms, 784 k-points, spin-polarised): 38 min on 4 vCPUs (Intel Xeon).", "UppASD, classical Heisenberg Monte Carlo temperature scan with the model's ground state and spin waves (8 spins and 17,112 couplings per cell, supercells of some thousands of spins): 22 min on 4 vCPUs (AMD EPYC).", "Together these used 4.0 vCPU-hours."]}}